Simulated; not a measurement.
{"formula": "Cu2NpBr6", "space_group": "P2_1/c", "property": "magnetic ordering temperature, exchange couplings and magnons", "method": {"name": "r²SCAN+U+rVV10 (U = 3 eV on Cu) fit to collinear orders' energies, with a classical Monte Carlo", "program": "The DFT code and UppASD 6.0.2", "known_error": "Our tests had too few crystals with such spins to give its error."}, "notes": ["The couplings are from the energies of collinear orders, with the relaxed crystal held. 13 runs were made, in cells of up to 36 atoms. The k-meshes have 8 to 18 points.", "The Curie–Weiss temperature is much rougher than an ordering temperature, and can have the wrong sign where couplings compete.", "With the same couplings, quantum spins S would have mean-field and Curie–Weiss temperatures (S + 1)/S times as large as these classical ones.", "With a U the couplings and magnons may still be too strong. Classical spins order too low, which can hide that in the temperature.", "The remaining notes are on the crystal's structure and ground state.", "A partly filled 5f shell has several states in r²SCAN, and a calculation can end in one that is up to 0.1 eV per atom above the lowest, with another gap and another ranking of the magnetic orders.", "The ground state's moments on neptunium are the spins alone, without the orbital moments that spin–orbit coupling brings. The real moments on neptunium, and their order, may be quite different, or they may vanish.", "r²SCAN puts the filled 5f levels of neptunium too high and the empty ones too low, so the real gap may be much wider than r²SCAN's, as it was by 1.5 to 2 eV in our tests of three dioxides.", "r²SCAN+U+rVV10 can choose the wrong magnetic order, or give one to a crystal that really has none."], "caution": "Some of these results are doubtful; see the notes after them.", "structure": {"cell": {"a": 6.55, "b": 6.719, "c": 13.373, "beta": 117.86}, "sites": [["Cu", "4e", 0.551, 0.0996, 0.1058], ["Np", "2a", 0, 0, 0], ["Br", "4e", 0.0582, 0.682, 0.3278], ["Br", "4e", 0.2529, 0.1738, 0.4947], ["Br", "4e", 0.4045, 0.6782, 0.6621]], "relaxed_in": "r²SCAN+U+rVV10 (U = 3 eV on Cu)", "starting_structure": "a calculated one from the Alexandria database"}, "values": {"neel_temperature_K": null}, "ground_state": {"method": "r²SCAN+U+rVV10", "program": "dft", "energy_above_hull_meV_per_atom": 0, "magnetic_order": "antiferromagnetic"}, "notes_on_the_results": {"notes": ["Because of the f moments of Np, none of the figures below is given as a value.", "They are fitted to E = −Σ J e·e over pairs of unit vectors, so a positive J favours parallel spins. There are 5 couplings, out to 9.4 Å, which take in those of longer bonds. The fit has no separate term for one bond within that reach, at 9.38 Å, so its coupling is either missing or taken in by others. The fit misses the energies by 0.00 meV per spin, where those energies span 0.60 meV per spin. The spins are Np 3.0 μB, by the orders' net moments. Spin–orbit coupling is left out, and the functional describes the f moments of Np badly, so what follows may be far from the truth.", "The chief couplings in meV, each with the first atom's number of such neighbours and how their spins lie: Np–Np −0.17 (2 at 6.55 Å, opposed), −0.06 (2 at 6.72 Å, parallel), −0.01 (4 at 7.48 Å, opposed), −0.01 (4 at 7.61 Å, parallel), −0.11 (2 at 9.38 Å, opposed).", "All of one atom's couplings add up to: Np +0.45 meV. In such a sum each counts as positive where it favours this order. In the model, parallel spins lie 0.60 meV per spin above this order, with the structure held.", "In the model this order is stable against every small turn, so no spiral, canting or other order lies lower.", "In a classical Monte Carlo (UppASD) it orders at 0.83 K, against 1.7 K in mean field. The order's stiffness depends on distant couplings, which stand in for all longer ones, so the Monte Carlo's figure is rough. The Curie–Weiss temperature is −2.9 K for these classical spins.", "Magnons, by UppASD's linear spin-wave theory without anisotropy: their band is 0.40 meV wide, and long waves travel at 0.38 km/s in the fastest direction and 0.05 in the slowest. But the long waves depend too much on distant couplings for that to be given as a value.", "The remaining notes are on the crystal's structure and ground state.", "The crystal's relaxation moved far from the starting structure."]}, "run_times": {"this_property": ["r²SCAN+U+rVV10 single point, 14 runs (spin-polarised): from 1.7 min (18 atoms, 18 k-points) to 15 min (36 atoms, 8 k-points) on 16 vCPUs, summing to 87 min.", "UppASD, classical Heisenberg Monte Carlo temperature scan with the model's ground state and spin waves (4 spins and 28 couplings per cell, supercells of some thousands of spins): 30 s on 16 vCPUs (AMD EPYC).", "Together these used 23 vCPU-hours."]}}